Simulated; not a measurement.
{"formula": "Sb3Te2Se2", "space_group": "C2/m", "property": "electric field gradients and quadrupole couplings", "method": {"name": "r²SCAN+rVV10", "program": "dft", "known_error": "In our tests on 74 crystals, 83 quadrupole couplings of various elements lay typically 10% from the measured ones, and within 25% four times in five, though small ones can be far off."}, "notes": ["The gradients are for atoms at rest. Vzz is the tensor's principal value of largest size. A coupling is the size of eQVzz/h, for the isotope's tabulated quadrupole moment Q (Stone, IAEA, INDC(NDS)-0833, 2021). A site's number counts its element's sites in the structure's order.", "Spin–orbit coupling is left out, which can move the gradients at and beside Sb and Te. In our tests it moved some heavy elements' by next to nothing, and Bi's in Bi₂Se₃ by over half."], "caution": "Some of these results are doubtful; see the notes after them.", "values": {"sites": {"Sb1": {"Vzz_1e21_V_per_m2": -15.2, "asymmetry": 0.36, "Vzz_axis": "towards a neighbouring Te", "isotope": "121Sb", "quadrupole_coupling_size_MHz": 200, "highest_NQR_line_MHz": 58.6}, "Sb2": {"Vzz_1e21_V_per_m2": -2.24, "asymmetry": 0.56, "Vzz_axis": "at 79° to its shortest bond (to Se)", "isotope": "121Sb", "quadrupole_coupling_size_MHz": 29.4, "highest_NQR_line_MHz": 8.38}, "Te": {"Vzz_1e21_V_per_m2": -4.56, "asymmetry": 0.13}, "Se": {"Vzz_1e21_V_per_m2": -5.19, "asymmetry": 0.09}}}, "structure": {"cell": {"a": 13.99, "b": 4.235, "c": 7.245, "beta": 95.04}, "sites": [["Sb", "2a", 0, 0, 0], ["Sb", "4i", 0.26, 0, 0.7555], ["Te", "4i", 0.1181, 0, 0.3861], ["Se", "4i", 0.3739, 0, 0.1003]], "relaxed_in": "r²SCAN+rVV10", "starting_structure": "a calculated one from the Alexandria database"}, "ground_state": {"method": "r²SCAN+rVV10", "program": "dft", "energy_above_hull_meV_per_atom": 80, "magnetic_order": "none"}, "notes_on_the_results": {"notes": ["At Sb2, a coarser mesh of k-points changes the gradient by 9%.", "By Löwdin's projections, Sb1's p orbital along the axis of Vzz holds 1.02 electrons, and the two across it 0.85 each on average; Sb2's p orbital along the axis of Vzz holds 0.92 electrons, and the two across it 0.90 each on average. These counts move charge from anions to cations, so they compare only between sites with like neighbours, and to about 0.03 electron. In our tests an imbalance of under 0.2 electron followed the gradient poorly.", "At Te and Se, a coarser mesh of k-points may change the gradient by up to a quarter, or by 0.04 × 10²¹ V/m² where it is small."]}, "run_times": {"this_property": ["r²SCAN+rVV10 single point with electric field gradients, 2 runs (7 atoms): 15 s (900 k-points) and 34 s (2,000 k-points) on 16 vCPUs (AMD EPYC).", "r²SCAN+rVV10 single point (7 atoms, 432 k-points): 14 s on 16 vCPUs (AMD EPYC).", "Together these used 17 vCPU-minutes."]}}